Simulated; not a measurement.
{"formula": "Sr4IrIn", "space_group": "C2/c", "property": "electric field gradients and quadrupole couplings", "method": {"name": "r²SCAN", "program": "dft", "known_error": "These runs use's own PAW data, which differ from the ground state's."}, "notes": ["The gradients are for atoms at rest. Vzz is the tensor's principal value of largest size. A coupling is the size of eQVzz/h, for the isotope's tabulated quadrupole moment Q (Stone, IAEA, INDC(NDS)-0833, 2021). A site's number counts its element's sites in the structure's order.", "Spin–orbit coupling is left out, which can move the gradients at and beside Ir and In. In our tests it moved some heavy elements' by next to nothing, and Bi's in Bi₂Se₃ by over half."], "caution": "Some of these results are doubtful; see the notes after them.", "values": {"sites": {"Sr1": {"Vzz_1e21_V_per_m2": 5.65, "asymmetry": 0.72, "isotope": "87Sr", "quadrupole_coupling_size_MHz": 41.7, "highest_NQR_line_MHz": 6.64}, "Sr2": {"Vzz_1e21_V_per_m2": -2.66, "asymmetry": 0.65, "isotope": "87Sr", "quadrupole_coupling_size_MHz": 19.6, "highest_NQR_line_MHz": 3.16}, "Ir": {"Vzz_1e21_V_per_m2": -29.8, "asymmetry": 0.16, "Vzz_axis": "along c (towards a neighbouring Ir)", "isotope": "191Ir", "quadrupole_coupling_size_MHz": 588, "highest_NQR_line_MHz": 295}, "In": {"Vzz_1e21_V_per_m2": -6.74, "asymmetry": 0.76, "isotope": "115In", "quadrupole_coupling_size_MHz": 126, "highest_NQR_line_MHz": 19.9}}}, "structure": {"cell": {"a": 9.45, "b": 14.4, "c": 6.557, "beta": 108.85}, "sites": [["Sr", "8f", 0.1098, 0.1642, 0.051], ["Sr", "8f", 0.2145, 0.4277, 0.3743], ["Ir", "4e", 0, 0.0009, 0.25], ["In", "4e", 0, 0.6332, 0.25]], "relaxed_in": "r²SCAN", "starting_structure": "a calculated one from the Alexandria database"}, "ground_state": {"method": "r²SCAN", "program": "dft", "energy_above_hull_meV_per_atom": 40, "magnetic_order": "none"}, "notes_on_the_results": {"notes": ["By Löwdin's projections in the DFT code, Ir's d orbitals hold 8.31 electrons, and dxy + dx²−y² − (dxz + dyz)/2 − dz² is +0.12, with z along the axis of Vzz. These counts move charge from anions to cations, so they compare only between sites with like neighbours, and to about 0.03 electron. A positive imbalance makes Vzz more positive, but uneven p orbitals, which aren't counted, often outweigh it.", "The gradient at Ir is less sure than the known error says.", "At Sr1, Sr2 and In, a coarser mesh of k-points may change the gradient by up to a quarter, or by 0.04 × 10²¹ V/m² where it is small."]}, "run_times": {"this_property": ["r²SCAN single point with electric field gradients (12 atoms, 480 k-points): 2.2 min on 4 vCPUs (Intel Xeon).", "r²SCAN single point with electric field gradients on a coarser k-mesh as a check (12 atoms, 216 k-points): 56 s on 4 vCPUs (Intel Xeon).", "r²SCAN single point (12 atoms, 216 k-points): 28 s on 16 vCPUs (AMD EPYC).", "Together these used 20 vCPU-minutes."]}}